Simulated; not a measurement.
{"step": "AlCl3* → AlCl2* + Cl*", "covered_by": "I*, 10 in the cell, or 6.8 a nm²", "face": "θ-CuAl₂(001)", "about": "Part of a network of reactions for the thermal atomic layer deposition of CuAl2 on itself. The slab was cut from the crystal at rev-vdW-DF2's lattice (a = 6.044, c = 4.870 Å), and is 7.1 Å thick, with its lowest 55% of atoms held and Al outermost. In rev-vdW-DF2 it had the lowest surface energy of 29 endings of 9 low-index faces that aren't polar, each in its smallest cell, at chemical potentials midway between those of the film's equilibria with its two neighbouring solids. In rev-vdW-DF2's tests of this slab with Cl, CO and an adatom, a finer k-mesh than the energies' moved an energy of adsorption by up to 0.07 eV (5.8%), a wider cell (where the site was the same) by 0.02 eV (1.8%), and more held layers by 0.10 eV (8.0%), where the percentages are of those energies' mean size. The film is taken to be this form of the crystal, though it may grow in another, or be amorphous.", "method": "Plane-wave PAW DFT in our DFT code. rev-vdW-DF2 made the structures and vibrations, from starts that learned potentials proposed, and r²SCAN+rVV10, optB88-vdW and RPBE are single points on those structures. optB88-vdW is close kin to rev-vdW-DF2, so their agreement shows little. RPBE has no dispersion, so it binds large fragments too weakly, to the slab and to each other. A star marks what is adsorbed. Energies are electronic, with no zero-point energy unless they say so. PET-MAD ran with D3 dispersion. The slab is Al64Cu24, with its lowest 48 atoms held, in a cell of 1.46 nm² by 25 Å, with a dipole correction. Its k-mesh is 3×3 for structures and 3×3 for energies, which are extrapolated from a Gaussian smearing of 0.2 eV. Each energy had a search for lower electronic states. rev-vdW-DF2's also tested for a magnet, and the other methods have spin only where it found one. In a bond or a structure the slab's atoms are marked (s) and the layer's (l), and z is from the slab's highest atom under the layer alone. Atoms count as bonded within 1.22 times the sum of their covalent radii plus 0.1 Å, and hollows of different stacking aren't told apart. Wavenumbers are with the slab held still, so by the reduced mass the stretch of a bond to one of its atoms is too low, by up to about half where that atom is much the lighter. The layer is held still too, so the stretch of a heavy atom's bond to one of its light atoms can be several times too low. The layer's copies are spectators, and whatever the equation names is added to them. Every structure has that same count, which stay whole on the slab but are arranged anew, and its energy is taken against the layer alone, as its own search arranged it, which needn't be the lowest way. What is added can squeeze the spectators into the rest of a small cell, which can cost more than on a wide face at this coverage. Only a metal atom that is added, bare or in a complex, may bond to spectators, and not if one of its ligands is their like. Any other bond to one counts as another species, and so as another step. Whether such a layer would form, or last at a process's temperature, isn't tested here. Each reactant and product is at its lowest found, in a cell of its own with the whole layer. But AlCl3* was sought by landing the free molecule, so a lower form may lie behind a barrier. A path may pass through such a form, and the values still count from the given one.", "the_layer_alone_in_rev-vdW-DF2": {"copies_by_their_bonds": {"I to 1 Al": 5, "I to 2 Al": 3, "I to 3 Al": 2}}, "search": "The learned potential PET-MAD began 18 scans and 40 guesses with the bonds half made, tried tops in 80 further arrangements of the spectators, and refined the lowest. DFT tried 1 of its lowest paths, and a lower one may exist. Moves between sites, of the spectators too, are taken to be faster than the step.", "known_errors": ["Against 15 barriers of small molecules on Ru, Rh, Ir and NiAl, derived from measurements (three are those of functionals that match molecular beams, one of them RPBE), the mean absolute error was 0.41 eV (46% of the mean size) in rev-vdW-DF2, 0.50 (55%) in r²SCAN+rVV10, 0.35 (39%) in optB88-vdW and 0.16 (18%) in RPBE. On average rev-vdW-DF2 put the 7 from the gas 0.56 eV (77%) too low, the 5 splittings on the surface 0.29 eV (31%) too low and the 3 recombinations 0.28 eV (22%) too high. In rev-vdW-DF2, 29 differences between them of over 0.2 eV (0.87 on average) were 58% off, and 86% had the right sign. So rev-vdW-DF2 missed our pass mark (0.2 eV and 25%, with differences under 50% off and 85% right in sign). RPBE met it. Trends between faces are barely tested. No measured case had a halogen, a precursor or a large ligand, or was on Mo or a silicide.", "In all 26 whole reactions that were checked against tabulated enthalpies (of metal halides, carbonyls and RuO₄), all four methods put the way from the gaseous precursor to the film too far uphill, by a mean 1.6 to 1.9 eV a molecule (47% to 57% of the mean size). Their spread doesn't show this error, and how it's shared among the steps is unknown.", "That check is of clean faces. Among spectators only two values were checked, water's binding among O on Ru and CO's barrier to burning among O on Rh (with 0.44 of a layer, against the measured 0.5), and the mean absolute error was 0.18 eV (20% of the mean size) in rev-vdW-DF2, 0.33 (37%) in r²SCAN+rVV10, 0.18 (21%) in optB88-vdW and 0.27 (30%) in RPBE. These are too few for a pass.", "A lower arrangement may exist. A fragment that is no step's reactant has seldom had such a start.", "Of 161 random states and tops on covered faces, a search twice as long from another seed found one lower by over 0.1 eV for 29 (18%), by 1.12 eV at most, and only a higher one for 25. It found one for 1 of the 2 that had none.", "In 14 random cases with no spin in the narrower cells, VASP's r²SCAN+rVV10 gave the saddles' heights over their two ends within 0.008 eV of this program's on average (1.0% of their mean size), and 0.04 eV at worst."], "outcome": "The top is a saddle that was converged on DFT's forces, with a negative curvature along its mode. DFT relaxations from its two sides gave the structures before and after it. Those could stop at 0.05 eV/Å, so either may be a shelf and no true minimum.", "top_above_the_reactants_eV": {"covered": {"rev-vdW-DF2": 1.0, "r²SCAN+rVV10": 1.18, "optB88-vdW": 1.04, "RPBE": 1.9, "range": "0.90 eV, 70% of their mean size (0.18 eV without RPBE)"}, "clean": {"rev-vdW-DF2": 0.28, "r²SCAN+rVV10": 0.33, "optB88-vdW": 0.28, "RPBE": 0.26}}, "top_above_the_free_molecule_eV": {"covered": {"rev-vdW-DF2": 0.26, "r²SCAN+rVV10": 0.34, "optB88-vdW": 0.24, "RPBE": 1.85, "range": "1.61 eV, 239% of their mean size (0.10 eV without RPBE)", "signs": "agree"}, "clean": {"rev-vdW-DF2": -1.55, "r²SCAN+rVV10": -1.47, "optB88-vdW": -1.64, "RPBE": -0.87}}, "rise_of_the_top_from_the_clean_face_eV": {"rev-vdW-DF2": 1.81, "r²SCAN+rVV10": 1.81, "optB88-vdW": 1.88, "RPBE": 2.72, "range": "0.91 eV, 44% of their mean size (0.07 eV without RPBE)", "signs": "agree"}, "rates": {"about": "By transition-state theory, at kT/h over the highest in free energy of the top and the two sides, with no tunnelling, diffusion or count of equivalent paths. Where two fragments meet, a constant is per site, and is to be multiplied by both coverages. The adsorbate's atoms vibrate harmonically on a rigid slab, with imaginary modes and those under 50 cm⁻¹ raised to that, which understates the entropy of what is loosely bound. They leave out the layer's own vibrations and the entropy of its arrangements. The products apart have no energy here, so no rise to them is counted.", "°C": [200, 300, 400], "forward": {"rev-vdW-DF2_zero_point_change_to_the_top_eV": -0.01, "rev-vdW-DF2_prefactor_over_the_top_at_300_°C_per_s": "3.3e+11", "log10_rate_constant_per_s": {"rev-vdW-DF2": [1.0, 2.8, 4.1], "r²SCAN+rVV10": [-0.9, 1.3, 2.8], "optB88-vdW": [0.5, 2.4, 3.8], "RPBE": [-8.6, -5.1, -2.6], "range": [9.6, 7.9, 6.7], "range_without_RPBE": [1.9, 1.5, 1.3]}}, "from_the_gas": {"about": "Of an ideal gas that is trapped at every collision, and then either leaves or takes this step, on 15 sites a nm². It assumes a free way to where the path begins, which may be a ready hole in the layer, so the real chance may be orders of magnitude lower.", "collisions_per_site_and_s_at_10_Pa": [7000.0, 6400.0, 5900.0], "log10_chance_per_collision_if_the_way_in_is_free": {"rev-vdW-DF2": [-8.0, -7.3, -6.8], "r²SCAN+rVV10": [-8.9, -8.1, -7.4], "optB88-vdW": [-7.7, -7.1, -6.6], "RPBE": [-24.9, -21.3, -18.7], "range": [17.2, 14.2, 12.1], "range_without_RPBE": [1.2, 1.0, 0.8]}}}, "in_rev-vdW-DF2": {"apart": {"AlCl3*": "it lies clear of the slab; Al to a spectator's I"}, "along_the_path": {"before": {"eV_against_the_top_on_the_structures_mesh": -0.38, "parting_Al1–Cl3_Å": 2.3, "bonded": "Cl to 1 Al (×2); Al to a spectator's I (×2)"}, "top": {"eV_against_the_top_on_the_structures_mesh": 0.0, "parting_Al1–Cl3_Å": 2.94, "bonded": "Al to 1 Al; Cl to 2 Al; Cl to 1 Al; Al to a spectator's I (×2)"}, "after": {"eV_against_the_top_on_the_structures_mesh": -0.05, "parting_Al1–Cl3_Å": 3.2, "bonded": "Al to 1 Al; Cl to 3 Al; Cl to 1 Al; Al to a spectator's I (×2)"}}, "at_the_top": {"bonds_to_the_slab_Å": {"Al1–Al(s)": [2.97], "Cl3–Al(s)": [2.3, 2.51], "Cl4–Al(s)": [2.43]}, "own_bonds_Å": {"Al1–Cl2": 2.13, "Al1–Cl4": 2.25}, "bader_charge_e": -0.63, "bader_charges_e": {"Al1": 1.95, "Cl2": -0.79, "Cl3": -0.91, "Cl4": -0.89}, "work_function_eV": {"the_layer_alone": 4.96, "with_it": 5.17}, "wavenumbers_cm-1": "37 48 99 110 128 138 147 175 225 235 345 481", "to_the_nearest_spectators_Å": ["Al1–I(l) 2.72", "Al1–I(l) 2.76", "Cl3–I(l) 3.39"], "structure_Å": "Al1 0.00 0.00 2.59; Cl2 -0.10 -0.46 4.67; Cl3 -0.35 -2.62 1.29; Cl4 0.03 2.21 2.17; Al(s) -0.02 -0.93 -0.23; Al(s) 0.51 -4.47 -0.16; Al(s) 0.54 1.78 -0.16; I(l) 2.70 -0.25 2.49; I(l) -2.75 -0.20 2.37; I(l) -3.07 -4.06 2.72"}}, "notes": ["AlCl3* is bound differently on the clean face (Al to 1 Al; Cl to 1 Al (×2)), so the two faces' values are of unlike states.", "The two faces' tops are bound in unlike ways, so their difference includes a change of path."], "doubts": ["The barrier to getting through the layer from the gas has no estimate here, and may be what limits this step.", "Some of these results are doubtful; see the notes after them."], "notes_on_the_results": {"doubts": ["AlCl3*, with the layer, moves an atom of the slab by about 0.76 Å, so it doesn't simply lie on the face as that was cut.", "On a rigid slab the saddle has no imaginary mode, so its lowest one is left out of the rates.", "The top, with the layer, moves an atom of the slab by about 1.06 Å, so it doesn't simply lie on the face as that was cut."]}, "run_times": ["a search for a fragment's layers with the learned potential PET-MAD (104 atoms): 2,103 s on 16 vCPUs (AMD EPYC).", "anneals by molecular dynamics, and relaxations with a learned potential, and not DFT (98 atoms): 121 s on one shared H100.", "relaxations with a learned potential, and not DFT (98 atoms): 1 s on one shared H100.", "rev-vdW-DF2 relaxation of a slab in our DFT code, 5 runs (98 atoms): 152 to 588 s each on 16 vCPUs (AMD EPYC, Intel Xeon).", "rev-vdW-DF2 single point on a slab in our DFT code, with a search for lower electronic states, 4 runs (98 to 102 atoms): 34 to 446 s each on 16 vCPUs (AMD EPYC, Intel Xeon).", "a search for a fragment's poses with the learned potential PET-MAD (92 atoms): 775 s on 16 vCPUs (AMD EPYC).", "a search for a step's saddles with the learned potential PET-MAD, 2 runs (92 to 102 atoms): 676 to 1,760 s each on 16 vCPUs (AMD EPYC, Intel Xeon).", "a search for a fragment's poses among spectators with the learned potential PET-MAD (102 atoms): 1,694 s on 16 vCPUs (Intel Xeon).", "rev-vdW-DF2 search for a saddle and its ends in our DFT code, with the learned potential PET-MAD choosing the steps (102 atoms): 427 s on 16 vCPUs (AMD EPYC).", "r²SCAN+rVV10 single point on a slab in our DFT code, with a search for lower electronic states, 2 runs (98 to 102 atoms): 141 to 461 s each on 16 vCPUs (AMD EPYC, Intel Xeon).", "optB88-vdW single point on a slab in our DFT code, with a search for lower electronic states, 2 runs (98 to 102 atoms): 57 to 175 s each on 16 vCPUs (Intel Xeon).", "RPBE single point on a slab in our DFT code, with a search for lower electronic states, 2 runs (98 to 102 atoms): 36 to 101 s each on 16 vCPUs (AMD EPYC, Intel Xeon).", "rev-vdW-DF2 force constants of an adsorbate by finite differences in our DFT code (102 atoms): 1,225 s on 16 vCPUs (Intel Xeon)."]}